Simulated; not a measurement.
{"formula": "Rb2K3CuAs2", "space_group": "P6_3/mmc", "property": "effective masses", "method": {"name": "r²SCAN+rVV10 without spin–orbit coupling or phonons, as the bare bands' conductivity masses, averaged over each edge's carriers at 300 K", "program": "The DFT code and BoltzTraP2 26.3.1"}, "notes": ["A carrier's mass is the harmonic mean over directions.", "The distance to the next band is the least at one k-point, among the states within 0.1 eV of the edge."], "caution": "Some of these results are doubtful; see the notes after them.", "values": {"electron_mass_mₑ": 0.26, "electron_masses_by_direction_mₑ": {"in the ab plane": 0.31, "along c": 0.19}, "electron_density_of_states_mass_mₑ": 0.27, "effective_density_of_conduction_states_at_300_K_per_cm3": 3.5e+18, "conduction_bottom_at": "Γ", "distance_to_the_next_conduction_band_eV": 0.83, "hole_mass_mₑ": 3.1, "hole_masses_by_direction_mₑ": {"in the ab plane": 2.2, "along c": 25}, "hole_density_of_states_mass_mₑ": 8.3, "effective_density_of_valence_states_at_300_K_per_cm3": 6e+20, "valence_top_at": "M", "distance_to_the_next_valence_band_eV": 0.0}, "structure": {"cell": {"a": 5.859, "c": 18.553}, "sites": [["Rb", "4e", 0, 0, 0.1466], ["K", "2c", "1/3", "2/3", 0.25], ["K", "4f", "1/3", "2/3", 0.0497], ["Cu", "2d", "1/3", "2/3", 0.75], ["As", "4f", "1/3", "2/3", 0.6259]], "relaxed_in": "r²SCAN+rVV10", "starting_structure": "a calculated one, made by putting other elements into a structure from the Materials Project or the Crystallography Open Database and relaxing it with the learned potential PET-OMat"}, "ground_state": {"method": "r²SCAN+rVV10", "program": "dft", "energy_above_hull_meV_per_atom": 34, "magnetic_order": "none"}, "notes_on_the_results": {"notes": ["The gap of these bands, 0.46 eV, is well under HSE06's with spin–orbit coupling, 0.81, so a light band's mass is probably too light.", "The remaining notes are on the crystal's structure and ground state.", "In r²SCAN+rVV10, a gap as narrow as this crystal's is often half the real one, or less."], "on_the_method": {"known_error": "We have no test on bands as narrow as its holes', whose masses depend strongly on the functional, and whose real carriers often hop as small polarons."}}, "run_times": {"this_property": ["r²SCAN+rVV10 single point with band energies, 5 runs (16 atoms, 54 k-points): from 13 s (bands at 16 k-points) to 66 s (bands at 320 k-points) on 16 vCPUs, summing to 2.7 min.", "r²SCAN+rVV10 single point with band energies (16 atoms, 54 k-points, bands at 3 k-points): 18 s on 4 vCPUs (Intel Xeon).", "BoltzTraP2, band interpolation and Boltzmann transport (16 atoms, 6 bands, 99 irreducible k-points): 12 s on 4 vCPUs (AMD EPYC).", "Together these used 45 vCPU-minutes."]}}